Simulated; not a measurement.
{"formula": "CoPd2Te6", "space_group": "C2/m", "property": "relaxed structure and formation energy", "method": {"name": "r²SCAN+rVV10", "program": "dft", "known_error": "On layered crystals in our tests, it missed measured formation enthalpies by 0.08 eV per atom and volumes by 1.9% on average. Its competing phases and elements may have used any of our builds. Put on one zero, their energies agreed within 0.13 meV per atom in nine of ten, but about one magnetic run in fifty ended in another state."}, "notes": ["A learned potential took the relaxation's first steps, and DFT finished it. No distortion of lower symmetry was looked for, except any that an order of spins or orbitals brings, so the crystal may be unstable against one.", "The values with spin–orbit coupling rest on a further run, with no atom moved. All the others leave it out.", "The hull is built from a list of measured and predicted phases of these elements, in the same method. Most of those were relaxed by a learned potential and then loosely by DFT, which in a few left the potential's cell as it was.", "In our tests the cohesive energies of 22 transition metals missed by 0.4 eV per atom on average, and a compound carries its elements' errors in proportion.", "The states at the Fermi level are averaged over about 0.1 eV.", "A label such as Te1 counts that element's sites, in the structure's order."], "structure": {"cell": {"a": 12.552, "b": 3.952, "c": 8.682, "beta": 94.02}, "sites": [["Co", "2a", 0, 0, 0], ["Pd", "4i", 0.3353, 0, 0.67], ["Te", "4i", 0.1342, 0, 0.5321], ["Te", "4i", 0.189, 0, 0.1256], ["Te", "4i", 0.4684, 0, 0.1818]], "relaxed_in": "r²SCAN+rVV10", "before_relaxation": {"source": "a calculated one from the Alexandria database", "space_group": "C2/m", "cell": {"a": 12.796, "b": 3.974, "c": 8.719, "beta": 93.33}, "sites": [["Co", "2a", 0, 0, 0], ["Pd", "4i", 0.3352, 0, 0.6697], ["Te", "4i", 0.1367, 0, 0.5363], ["Te", "4i", 0.1859, 0, 0.1209], ["Te", "4i", 0.4713, 0, 0.1842]]}}, "values": {"formation_energy_eV_per_atom": -0.289, "energy_above_hull_meV_per_atom": 11, "cohesive_energy_eV_per_atom": 3.5, "band_gap_eV": 0.0, "states_at_fermi_level_per_eV_per_atom": 0.33, "unenhanced_sommerfeld_coefficient_mJ_per_K2_per_mol_of_atoms": 0.79, "density_g_per_cm3": 8.02, "volume_Å3_per_atom": 23.87, "magnetic_order": "none", "formation_energy_with_spin_orbit_eV_per_atom": -0.286, "band_gap_with_spin_orbit_eV": 0.0, "states_at_fermi_level_with_spin_orbit_per_eV_per_atom": 0.34, "dimensions_of_bonding": 2, "is_polar": false, "nearest_neighbours_Å": {"Co–Te": 2.54, "Pd–Te": 2.69}, "neighbours": {"Co": "6 Te (2 at 2.54 and 4 at 2.58 Å) [CoTe₆ octahedron, angles 80 to 100°]", "Pd": "6 Te (4 at 2.69, 1 at 2.70 and 1 at 2.72 Å) [PdTe₆ octahedron, angles 80 to 98°]", "Te1": "3 Pd (2 at 2.69 and 1 at 2.72 Å)", "Te2": "1 Co at 2.54 Å and 2 Pd at 2.69 Å", "Te3": "2 Co at 2.58 Å and 1 Pd at 2.70 Å"}, "shortest_distances_of_other_pairs_Å": {"Co–Pd": 3.94, "Co–Co": 3.95, "Pd–Pd": 3.95}, "lowest_mixture_of_other_formulas": [{"formula": "PdTe2", "space_group": "P-3m1", "share_of_atoms": 0.667, "formation_energy_eV_per_atom": -0.349, "structure_is_from": "the Materials Project"}, {"formula": "CoTe2", "space_group": "Pnnm", "share_of_atoms": 0.333, "formation_energy_eV_per_atom": -0.192, "structure_is_from": "the Materials Project"}], "energy_above_that_mixture_meV_per_atom": 8}, "notes_on_the_results": {"notes": ["Through its 6 Te, Co shares edges with 2 Co and 4 Pd. Through its 6 Te, Pd shares edges with 2 Co and 4 Pd.", "The strongest bonds, judged by their lengths, form layers, and the shortest contact between those is Te–Te at 3.37 Å.", "The formation energy is relative to ferromagnetic fcc Co (lower in r²SCAN+rVV10 than its usual form), fcc Pd (ferromagnetic in r²SCAN+rVV10, unlike the real metal; the moments lower that metal by about 10 meV per Pd atom) and trigonal Te.", "The crystal lies 11 meV per atom above another structure of this formula, one built by analogy with a form of Pd₂AuTe₆, in space group P-31m. That structure has a formation energy of −0.300 eV per atom and 24.0 Å³ per atom, and is listed with 9 atoms in its primitive cell. On its own mesh of k-points, that structure's gap is zero in r²SCAN+rVV10.", "No lower state came from starting with parallel or opposed spins."]}, "run_times": {"relaxation_and_ground_state": ["The learned potential PET-OMat, first guess at the structure, which DFT may not use (9 atoms): 8 s on 4 vCPUs (AMD EPYC).", "r²SCAN+rVV10 single point, 4 runs (9 atoms): from 14 s (144 k-points, light settings) to 20 s (192 k-points, light settings) on 4 vCPUs (AMD EPYC), summing to 71 s.", "r²SCAN+rVV10 single point, 13 runs (spin-polarised, light settings): from 9 s (9 atoms, 144 k-points) to 54 s (18 atoms, 90 k-points) on 16 vCPUs (AMD EPYC), summing to 5.0 min.", "r²SCAN+rVV10 relaxation, 2 runs (9 atoms): 21 s (200 k-points, 7 steps) and 22 s (432 k-points, 5 steps) on 16 vCPUs (AMD EPYC).", "r²SCAN+rVV10 single point with band energies (9 atoms, 240 k-points, bands at 277 k-points): 22 s on 16 vCPUs (AMD EPYC).", "r²SCAN+rVV10 single point with density of states (9 atoms, 96 k-points, 768-point k-mesh for the density of states): 17 s on 16 vCPUs (AMD EPYC).", "r²SCAN+rVV10+SOC single point with density of states (9 atoms, 96 k-points, 768-point k-mesh for the density of states): 48 s on 16 vCPUs (AMD EPYC).", "Together these used 2.0 vCPU-hours."]}}